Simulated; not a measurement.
{"formula": "K2Np3O8(TeO3)2", "space_group": "P-1", "property": "relaxed structure and formation energy", "method": {"name": "r²SCAN", "program": "dft", "known_error": "On compounds of Pa to Cm in our tests, with or without rVV10, it missed over 50 measured formation enthalpies by 0.07 to 0.08 eV per atom and 147 volumes by 2.2% on average."}, "notes": ["A learned potential took the relaxation's first steps, and DFT finished it. No distortion of lower symmetry was looked for, except any that an order of spins or orbitals brings, so the crystal may be unstable against one.", "The values with spin–orbit coupling rest on a further run, with no atom moved and the spins started along c. All the others leave it out. With Pa to Cm we haven't tested the coupling's effect on the formation energy against measurement, and it can differ much between functionals and between programs.", "The hull is built from a list of measured and predicted phases of these elements, in the same method. Most of those were relaxed by a learned potential and then loosely by DFT, which in a few left the potential's cell as it was.", "In our tests the cohesive energies of Th to Cm missed by up to 1 eV per atom.", "A label such as Np1 counts that element's sites, in the structure's order.", "The formation energy is relative to bcc K, α-Np, trigonal Te and O₂ molecules.", "Our list of phases has no other structure of this formula, so none was compared.", "A partly filled 5f shell has several states in r²SCAN, and a calculation can end in one that is up to 0.1 eV per atom above the lowest, with another gap and another ranking of the magnetic orders.", "The moments on neptunium are the spins alone, without the orbital moment, which opposes the spin and is usually as large or larger. The real moments on neptunium, and their order, may be quite different, or they may vanish.", "Neptunium has no stable isotope, so this crystal is radioactive.", "Its gap is called direct or indirect in the zone of the magnetic cell, which is twice as large as the crystal's primitive cell and folds its bands. r²SCAN puts the filled 5f levels of neptunium too high and the empty ones too low, so the real gap may be much wider than r²SCAN's, as it was by 1.5 to 2 eV in our tests of three dioxides.", "With spin–orbit coupling a gap in r²SCAN is usually too narrow, so it needn't be nearer the real one than the gap without.", "r²SCAN can choose the wrong magnetic order, or give one to a crystal that really has none."], "caution": "Some of these results are doubtful; see the notes after them.", "values": {"formation_energy_eV_per_atom": -2.413, "energy_above_hull_meV_per_atom": 0, "cohesive_energy_eV_per_atom": 5.23, "band_gap_eV": 1.14, "gap_is_direct": true, "least_direct_gap_eV": 1.14, "density_g_per_cm3": 5.95, "volume_Å3_per_atom": 16.85, "magnetic_order": "antiferromagnetic", "kind_of_order_is_decided_in_this_method": true, "net_moment_μB_per_formula_unit": 0.0, "formation_energy_with_spin_orbit_eV_per_atom": -2.429, "band_gap_with_spin_orbit_eV": 0.85, "dimensions_of_bonding": 3, "is_polar": false, "nearest_neighbours_Å": {"Np–O": 1.79, "Te–O": 1.87, "K–O": 2.77}, "neighbours": {"K": "8 O at 2.77 to 3.20 Å [1 more O at 3.64 Å]", "Np1": "6 O (2 at 1.80, 2 at 2.19 and 2 at 2.31 Å, the nearest two 180° apart) [NpO₆ octahedron, uneven bonds, angles 72 to 108°]", "Np2": "7 O (2 at 1.79 to 1.81 and 5 at 2.23 to 2.49 Å, the nearest two 177° apart) [distorted NpO₇ pentagonal bipyramid]", "Te": "3 O (1 at 1.87, 1 at 1.88 and 1 at 1.89 Å) [TeO₃ trigonal pyramid]", "O1 and O7": "1 Np at 1.80 to 1.81 Å and 2 K at 2.77 to 2.87 Å", "O2": "1 Te at 1.88 Å and 2 Np at 2.31 and 2.49 Å", "O3": "1 Te at 1.89 Å, 1 Np at 2.44 Å and 1 K at 2.82 Å", "O4": "3 Np (1 at 2.19, 1 at 2.23 and 1 at 2.37 Å) and 1 K at 3.10 Å", "O5": "1 Te at 1.87 Å, 1 Np at 2.23 Å and 1 K at 3.20 Å", "O6": "1 Np at 1.79 Å and 1 K at 2.77 Å"}, "shortest_distances_of_other_pairs_Å": {"Np–Np": 3.77, "K–Np": 3.95}, "lowest_mixture_of_other_formulas": [{"formula": "K2Np2O7", "space_group": "Imma", "share_of_atoms": 0.524, "formation_energy_eV_per_atom": -2.895, "structure_is_from": "Alexandria"}, {"formula": "NpTeO5", "space_group": "Pbcm", "share_of_atoms": 0.333, "formation_energy_eV_per_atom": -2.197, "structure_is_by_analogy": true}, {"formula": "TeO2", "space_group": "P4_32_12", "share_of_atoms": 0.143, "formation_energy_eV_per_atom": -1.056, "structure_is_from": "the Materials Project"}], "energy_above_that_mixture_meV_per_atom": -14}, "structure": {"cell": {"a": 6.944, "b": 6.858, "c": 7.999, "alpha": 103.85, "beta": 101.18, "gamma": 99.39}, "sites": [["K", "2i", 0.2925, 0.6044, 0.1638], ["Np", "1a", 0, 0, 0], ["Np", "2i", 0.403, 0.8309, 0.7645], ["Te", "2i", 0.1554, 0.3155, 0.4845], ["O", "2i", 0.037, 0.2295, 0.9266], ["O", "2i", 0.0345, 0.7997, 0.7352], ["O", "2i", 0.19, 0.5948, 0.4866], ["O", "2i", 0.3188, 0.9935, 0.029], ["O", "2i", 0.3652, 0.2695, 0.3742], ["O", "2i", 0.4001, 0.0493, 0.6798], ["O", "2i", 0.3951, 0.6046, 0.8432]], "relaxed_in": "r²SCAN", "before_relaxation": {"source": "a guess, made by putting other elements into another crystal's structure, and relaxing or resizing it with learned potentials", "space_group": "P-1", "cell": {"a": 6.95, "b": 7.072, "c": 8.102, "alpha": 106.52, "beta": 101.99, "gamma": 97.53}, "sites": [["K", "2i", 0.2978, 0.6106, 0.1661], ["Np", "1a", 0, 0, 0], ["Np", "2i", 0.405, 0.8318, 0.7642], ["Te", "2i", 0.1603, 0.3232, 0.489], ["O", "2i", 0.0294, 0.2299, 0.9408], ["O", "2i", 0.0322, 0.8119, 0.7293], ["O", "2i", 0.1838, 0.5911, 0.4853], ["O", "2i", 0.3181, 0.998, 0.0264], ["O", "2i", 0.3717, 0.2729, 0.3823], ["O", "2i", 0.3977, 0.0421, 0.6812], ["O", "2i", 0.4006, 0.6132, 0.8419]]}}, "notes_on_the_results": {"notes": ["Through its 6 O, Np1 shares edges with 2 Np, and corners with 2 Np (Np–O–Np 133°) and 2 Te. Through its 7 O, Np2 shares edges with 2 Np, and corners with 1 Np and 3 Te. Through its 3 O, Te shares corners with 4 Np. That count leaves out K.", "Its band edges weren't searched for again with spin–orbit coupling, so its gap with that may be too wide."]}, "run_times": {"relaxation_and_ground_state": ["The learned potential PET-OMat, first guess at the structure, which DFT may not use (21 atoms): 14 s on 4 vCPUs (AMD EPYC).", "r²SCAN single point, 41 runs: from 29 s (21 atoms, 64 k-points, light settings) to 5.5 min (42 atoms, 32 k-points, spin-polarised, light settings) on 16 vCPUs, summing to 86 min.", "r²SCAN relaxation (21 atoms, 60 k-points, spin-polarised, 16 steps): 7.9 min on 16 vCPUs (Intel Xeon).", "r²SCAN single point with band energies, 3 runs (42 atoms, spin-polarised): from 2.1 min (12 k-points, bands at 14 k-points) to 3.8 min (60 k-points, bands at 23 k-points) on 16 vCPUs, summing to 9.5 min.", "r²SCAN+SOC single point with band energies (42 atoms, 12 k-points, bands at 14 k-points): 25 min on 16 vCPUs (Intel Xeon).", "Together these used 34 vCPU-hours."]}}